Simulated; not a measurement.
{"formula": "ZrPdCuAl", "space_group": "P6_3mc", "property": "plasma frequency and Fermi velocity", "method": {"name": "r²SCAN", "program": "The DFT code and BoltzTraP2 26.3.1", "known_error": "In our tests on 28 metals, its plasma frequencies missed the measured ones by 13% in the median and were mostly too high, most of all in the magnets Fe and FeSn, at 1.7 and 2.6 times the measured."}, "notes": ["BoltzTraP2 interpolated the bands from 135 irreducible k-points. The sums over the Fermi surface are at 300 K, without spin–orbit coupling. The plasma frequency is Drude's, unscreened. All electrons are taken to have one mean free path λ, which isn't calculated. Correlations that make electrons heavier are left out."], "values": {"plasma_frequency_eV": 3.39, "rms_fermi_velocity_1e5_m_per_s": 3.21, "resistivity_times_mean_free_path_1e-16_ohm_m2": 15.8, "lowest_plasma_frequency_eV": 2.51, "highest_plasma_frequency_eV": 3.75, "resistivity_times_mean_free_path_along_best_axis_1e-16_ohm_m2": 13.7, "resistivity_times_mean_free_path_along_worst_axis_1e-16_ohm_m2": 23.0}, "structure": {"cell": {"a": 4.273, "c": 8.234}, "sites": [["Zr", "2b", "1/3", "2/3", 0], ["Pd", "2b", "1/3", "2/3", 0.3357], ["Cu", "2b", "1/3", "2/3", 0.667], ["Al", "2a", 0, 0, 0.2509]], "relaxed_in": "r²SCAN", "starting_structure": "a calculated one from the Open Quantum Materials Database"}, "ground_state": {"method": "r²SCAN", "program": "dft", "energy_above_hull_meV_per_atom": 28, "magnetic_order": "none"}, "notes_on_the_results": {"notes": ["The plasma frequency is 3.75 eV in the ab plane and 2.51 along c, with a root mean square of 3.39. On their own k-mesh, these sums have 0.69 states per eV and atom at the Fermi level.", "The resistivity times λ is 13.7 × 10⁻¹⁶ Ω m² in the ab plane and 23.0 along c, with a harmonic mean of 15.8."]}, "run_times": {"this_property": ["r²SCAN single point with band energies, 2 runs (8 atoms, 405 k-points): 10 s (bands at 64 k-points) and 15 s (bands at 135 k-points) on 4 vCPUs (AMD EPYC).", "r²SCAN single point with band energies (8 atoms, 405 k-points, bands at 320 k-points): 20 s on 16 vCPUs (Intel Xeon).", "BoltzTraP2, band interpolation and Boltzmann transport, 2 runs (8 atoms, 6 bands): 4 s (64 irreducible k-points) and 6 s (135 irreducible k-points) on 4 vCPUs (Intel Xeon).", "Together these used 7.7 vCPU-minutes."]}}